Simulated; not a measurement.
{"formula": "Ca2Au4Zn3In", "space_group": "P-4m2", "property": "orbital make-up of the electronic states", "method": {"name": "r²SCAN, with Löwdin's projections of the states", "program": "our DFT code", "known_error": "In our tests on 61 crystals, our DFT code and VASP agreed within 0.05 eV on a centre and 1 point on a share nine times in ten, but another choice of orbitals often changes a share by 10 to 60% of itself, and typically moves a centre by 0.1 eV, or by 0.3 for an early metal's d and 0.7 for a metal's p."}, "notes": ["Our DFT code projects the states on free atoms' orbitals, made orthogonal by Löwdin's method, and our own script averages over energy, so counts and shares are approximate.", "A shell's centre is the mean energy of the middle 80% of its filled states, over all its element's atoms, and its marks are the means around their 10% and 90% points. Its count includes its share of the bonds, so a formally empty shell has one too.", "In our tests against measurement (in arXiv:1505.05245 and arXiv:2007.11150), r²SCAN put the d states of Zn and Cd 1.6 to 3.2 eV too high.", "Energies are from the Fermi level, and states are counted down to −12 eV, or −17 for Zn 3d, In 5s and In 5p. A shell may have gaps between its marks, so its centre is a mean and needn't be a level. Weight in a distant band can pull a mark far out, and the centre too.", "Densities of states are of both spins, and are converged to about 5%, except beside narrow peaks and in dips. Those at the Fermi level are averaged over about 0.1 eV, so beside a steep edge they take in its tail.", "The empty d shell of Ca is projected on for the shares, and not for the counts.", "The d shell of Ca is wide enough to take in part of the neighbours' states, so its weight at the Fermi level can be too high.", "These states are calculated without spin–orbit coupling, which would split Au 5d and In 5p."], "caution": "Some of these results are doubtful; see the notes after them.", "structure": {"cell": {"a": 4.263, "c": 11.436}, "sites": [["Ca", "2g", 0, 0.5, 0.2418], ["Au", "1a", 0, 0, 0], ["Au", "1b", 0.5, 0.5, 0], ["Au", "2g", 0, 0.5, 0.6524], ["Zn", "1c", 0.5, 0.5, 0.5], ["Zn", "2g", 0, 0.5, 0.8708], ["In", "1d", 0, 0, 0.5]], "relaxed_in": "r²SCAN", "starting_structure": "a calculated one from the Alexandria database"}, "values": {"filled_shells": {"Au 5d": {"electrons_per_atom": 9.8, "centre_eV": -4.88, "lower_mark_eV": -6.4, "upper_mark_eV": -3.7}, "Zn 3d": {"electrons_per_atom": 10.0, "centre_eV": -7.56, "lower_mark_eV": -7.8, "upper_mark_eV": -6.7}, "In 5s": {"electrons_per_atom": 1.6, "centre_eV": -5.66, "lower_mark_eV": -8.7, "upper_mark_eV": -1.5}, "In 5p": {"electrons_per_atom": 2.8, "centre_eV": -3.14, "lower_mark_eV": -6.9, "upper_mark_eV": -0.4}}, "states_at_the_fermi_level_per_eV_per_atom": 0.41, "mean_states_per_eV_per_atom_in_ranges_from_the_fermi_level": {"−1.5 to 0 eV": 0.36, "−0.3 to 0 eV": 0.38, "0 to 0.3 eV": 0.42, "0 to 1.5 eV": 0.41}, "shares_at_the_fermi_level_percent": {"Ca 3d": 24, "In 5p": 17, "Au 5d": 7, "In 5s": 2, "the rest": 50}, "states_at_the_fermi_level_per_eV_per_atom_of_its_element": {"Ca 3d": 0.49, "Au 5d": 0.069, "Zn 3d": 0.006, "In 5s": 0.063, "In 5p": 0.7}}, "ground_state": {"method": "r²SCAN", "program": "our DFT code", "energy_above_hull_meV_per_atom": 34, "magnetic_order": "none"}, "notes_on_the_results": {"notes": ["Within 1.5 eV of the Fermi level the density of states, per eV and atom and averaged over about 0.1 eV, is highest (0.45) at +0.75 eV. Within 1.5 eV of the Fermi level it is lowest (0.23) at the lower end of that range.", "The rest of the states lies in shells that aren't named, such as most elements' outer s, or in no orbital, as between the atoms. At the Fermi level it is so large that the named shells are a poor description. Most metals' empty p shells aren't projected on, so their neighbours' counts and shares take in part of that weight."]}, "run_times": {"this_property": ["Our DFT code, r²SCAN single point with density of states, 2 runs (10 atoms, 192 k-points, 1,536-point k-mesh for the density of states): 32 to 36 s each on 16 vCPUs (AMD EPYC).", "Of these, the runs added for the analysis of the shells (methods run: r²SCAN) used 8.5 vCPU-minutes.", "Of these, the runs added for the analysis of the Fermi level (methods run: r²SCAN) used 9.6 vCPU-minutes.", "A calculation may also rest on runs that weren't added for it."]}}